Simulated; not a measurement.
{"formula": "Zr0.875Ce0.125O2", "space_group": "P2_1/c", "property": "random alloy", "of": {"alloy": "Zr1-xCexO2", "x": 0.125}, "method": {"name": "r²SCAN on a special quasirandom cell of 120 atoms, at 0 K and without the entropy of mixing; the gap is HSE06's without spin–orbit coupling, self-consistent on one k-point, plus what a dense mesh adds in the end members, and with degenerate band edges averaged", "program": "The DFT code, and icet 4.0 for the arrangement", "known_error": "In our three tests on gaps that end in an empty f level, HSE06 without spin–orbit coupling lay 0 to 1.1 eV above the measured optical gap."}, "notes": ["Those differ slightly, which adds to the error of any difference between the runs, and can by itself fail a check.", "In our tests two codes' mixing energies differed by up to 1.3 meV per atom, which here would be 0.04 eV in the interaction parameter.", "The distances are means over each shared site's 7 nearest atoms.", "The formation energy is relative to ω-Zr (lower in r²SCAN than its usual form), fcc Ce and O₂ molecules."], "values": {"band_gap_eV": 3.83, "band_gap_with_spin_orbit_eV": 3.74, "gap_type": null, "bowing_at_this_x_eV": null, "end_members_gaps_in_this_structure_eV": {"ZrO2": 5.21}, "mixing_energy_meV_per_atom": 29.9, "interaction_parameter_eV_per_shared_site": 0.819, "formation_energy_eV_per_atom": -3.709, "density_g_per_cm3": 5.89, "volume_Å3_per_atom": 12.16, "volume_above_vegards_law_percent": 1.3, "mean_nearest_neighbour_distances_Å": {"Zr–O": 2.17, "Ce–O": 2.28}}, "structure": {"cell": {"a": 5.221, "b": 5.239, "c": 5.405, "beta": 99.13}, "sites": [[{"Zr": 0.875, "Ce": 0.125}, "4e", 0.2257, 0.0399, 0.289], ["O", "4e", 0.0465, 0.745, 0.5246], ["O", "4e", 0.4388, 0.1841, 0.6397]], "relaxed_in": "r²SCAN", "starting_structure": "one between the relaxed ZrO2 and CeO2, both begun in the structure of ZrO2, which is a measured one from the Crystallography Open Database"}, "ground_state": {"method": "r²SCAN", "program": "dft", "energy_above_hull_meV_per_atom": 30}, "notes_on_the_results": {"notes": ["The conduction bottom has only 10% of its weight at Γ. So the gap is neither direct nor indirect, and may be that of an impurity level within ZrO2's gap.", "The gap with spin–orbit coupling is HSE06's, less the 0.09 eV that the coupling takes from r²SCAN's gap in this cell.", "The bowing has no value, since the end members' structures differ too much. Taken as they stand, the gaps would give 14.79 eV.", "That figure is of the gap at Γ, which is 5.61 eV in ZrO2 and 4.28 in CeO2.", "In the form that it relaxes to, CeO2 has a gap of 3.52 eV.", "CeO2 relaxes far from this structure, into space group Fm-3m, and the mixing energy and Vegard's law are taken from that form.", "The structure is the supercell's average, in ZrO2's symmetry, and the atoms lie up to 0.27 Å from its sites. A learned potential took the relaxation's first steps, and DFT finished it.", "Another structure of this formula, one from the Materials Project in space group P1, lies 1 meV per atom above the crystal, which counts as a tie, and has nearly the same volume."]}, "run_times": {"this_property": ["r²SCAN single point, 3 runs (12 atoms): from 8 s (80 k-points) to 20 s (280 k-points) on 4 vCPUs, summing to 39 s.", "r²SCAN relaxation (12 atoms, 72 k-points, 5 steps): 11 s on 4 vCPUs (Intel Xeon).", "r²SCAN single point with band energies (12 atoms, 72 k-points, bands at 148 k-points): 6 s on 16 vCPUs (Intel Xeon).", "r²SCAN single point with band energies, 2 runs (12 atoms, 72 k-points): 5 s (bands at 31 k-points) and 10 s (bands at 10 k-points) on 4 vCPUs (Intel Xeon).", "The learned potential PET-MAD, first guess at the structure, which DFT may not use (12 atoms): 12 s on 4 vCPUs (AMD EPYC).", "r²SCAN single point, 2 runs (12 atoms, spin-polarised): 31 s (54 k-points) and 35 s (48 k-points) on 4 vCPUs (AMD EPYC).", "r²SCAN relaxation, 3 runs (12 atoms): from 8 s (36 k-points, 2 steps) to 22 s (36 k-points, 9 steps) on 4 vCPUs (AMD EPYC), summing to 51 s.", "r²SCAN relaxation (120 atoms, 2×2×2 k-mesh, 7 steps): 1.8 min on 16 vCPUs (AMD EPYC).", "r²SCAN single point, 3 runs: from 5 s (3 atoms, 1,024 k-points) to 11 s (12 atoms, 80 k-points) on 4 vCPUs (AMD EPYC), summing to 23 s.", "r²SCAN single point with band energies, 4 runs: from 4 s (3 atoms, 6×6×6 k-mesh, bands at 69 k-points) to 6 s (12 atoms, 10 k-points, bands at 7 k-points) on 4 vCPUs (AMD EPYC), summing to 19 s.", "r²SCAN single point with band energies (120 atoms, 1 k-point, bands at 3 k-points): 20 s on 16 vCPUs (AMD EPYC).", "The learned potential PET-MAD, relaxations of the shaken end members, with the choice of their supercell (120 atoms): 98 s on 4 vCPUs (AMD EPYC).", "HSE06 single point with band energies, 2 runs (12 atoms, bands at 7 k-points): 12 s (40 k-points) and 14 s (10 k-points) on 16 vCPUs (AMD EPYC).", "HSE06 single point with band energies, 2 runs (12 atoms): 69 s (10 k-points, bands at 7 k-points) and 71 s (54 k-points, bands at 6 k-points) on 16 vCPUs (AMD EPYC).", "icet and the learned potential PET-MAD, search for a special quasirandom structure, and its relaxation to start DFT from (120 atoms): 82 s on 4 vCPUs (Intel Xeon).", "r²SCAN+SOC single point with band energies, 2 runs (12 atoms, 10 k-points, bands at 7 k-points): 11 to 13 s each on 4 vCPUs (AMD EPYC).", "r²SCAN+SOC single point with band energies (120 atoms, 1 k-point, bands at 1 k-point): 74 s on 16 vCPUs (AMD EPYC).", "HSE06 single point with unfolded bands (120 atoms, 1 k-point, bands at 3 k-points): 28 min on 16 vCPUs (AMD EPYC).", "Together these used 9.5 vCPU-hours.", "Its runs, timed or not, include those on its pure end members."]}}